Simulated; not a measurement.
{"formula": "Ca4As2S", "space_group": "I-42d", "property": "piezoelectric response", "method": {"name": "r²SCAN, from the Berry phases and stresses of strained cells, the Born charges and the vibrations at Γ, at 0 K", "program": "dft", "known_error": "In our tests of r²SCAN on three crystals like wurtzite, d₃₃ was 2 to 20% from the measured one, and a soft crystal's coefficients, or those whose electrons' and atoms' parts largely cancel, can be much further off."}, "notes": ["The coefficients are the independent ones of one domain, in Voigt's notation, with x along a and y in the plane of a and b. e is for a held strain, and d for a free crystal. Both change sign in the inverted crystal.", "The remaining notes are on the crystal's structure and ground state.", "The gap in r²SCAN is typically 20 to 30% too narrow, by our tests."], "values": {"largest_longitudinal_e_C_per_m2": 0.38, "largest_longitudinal_d_pC_per_N": 7.9, "largest_shear_d_pC_per_N": 24.5, "size_of_hydrostatic_d_pC_per_N": 0.0, "largest_longitudinal_g_mV_m_per_N": 44.9, "largest_thickness_coupling_k2_percent": 1.1, "largest_shear_thickness_coupling_k2_percent": 3.6, "largest_clamped_film_e31f_C_per_m2": 0.68, "largest_harvesting_figure_GPa": 2.4, "e_C_per_m2": {"e14": 0.19, "e36": 0.61}, "d_pC_per_N": {"d14": 8.3, "d36": 24.5}, "elastic_constants_GPa": {"C11": 105, "C12": 22.4, "C13": 19.9, "C33": 91.8, "C44": 23.3, "C66": 24.8}}, "structure": {"cell": {"a": 8.803, "c": 8.877}, "sites": [["Ca", "16e", 0.0694, 0.1849, 0.3102], ["As", "8d", 0.3679, 0.25, 0.125], ["S", "4a", 0, 0, 0]], "relaxed_in": "r²SCAN", "starting_structure": "a calculated one from the Alexandria database"}, "ground_state": {"method": "r²SCAN", "program": "dft", "energy_above_hull_meV_per_atom": 17, "magnetic_order": "none"}, "notes_on_the_results": {"notes": ["The longitudinal e is largest in size along (x, y, z) = (0.58, 0.58, 0.58), at +0.38 C/m². Of that, +0.08 comes from the electrons with the atoms held, and +0.30 from the atoms' shifts, to which the vibration at 83 cm⁻¹ (36% As, 34% S and 30% Ca, by kinetic energy) gives +0.23.", "A plate's most nearly longitudinal thickness vibration has a coupling k² of up to 1.1%, with the plate's normal along (x, y, z) = (0.58, 0.58, 0.58). Along it, the static permittivity with the cell held is 19.4, and the stiffness against stretching is 79 GPa. A shear thickness vibration's k² is up to 3.6%, with the normal along (x, y, z) = (0.73, 0.00, 0.69). Its motion is along (x, y, z) = (0.00, 1.00, 0.00), with an e of 0.40 C/m² in size and a stiffness at zero field of 24.1 GPa. The static permittivity along that normal is 20.3.", "In a film that its substrate holds in the plane, the transverse coefficient e₃₁,f, which is the charge on its faces for a stretch in the plane, is up to 0.68 C/m² in size, with the film's normal along (x, y, z) = (0.34, 0.34, 0.87). With that normal, e₃₁,f is −0.68 C/m² for a stretch along (x, y, z) = (0.71, −0.71, 0.00), against +0.19 for one across that. Of the −0.68, −0.08 comes from the electrons with the atoms held, and −0.60 from the atoms' shifts, to which the vibration at 83 cm⁻¹ (36% As, 34% S and 30% Ca, by kinetic energy) gives −0.62. The harvesting figure e₃₁,f²/ε is up to 2.4 GPa, with the normal along (x, y, z) = (0.38, 0.38, 0.85), where the film's relative permittivity is 22.2.", "In size, the largest longitudinal d is 7.9 pC/N, along (x, y, z) = (0.58, 0.58, 0.58). The largest voltage coefficient g of a plate with electrodes on its faces, which is d over the free crystal's permittivity, both along its normal, is 44.9 mV m/N, along (x, y, z) = (0.60, 0.60, 0.53). The largest shear coefficient of any cut is 24.5 pC/N in size, with the field along c, and the shear in the plane normal to the field. The crystal isn't polar, so an equal pressure on all sides gives no polarisation."]}, "run_times": {"this_property": ["r²SCAN DFPT Γ-point phonons, permittivity and Born charges with their ground state (14 atoms, 45 k-points, further k-points of its own for the field's response): 41 s on 16 vCPUs (AMD EPYC).", "r²SCAN single point with Berry-phase polarisation, 5 runs (14 atoms, 4×4×4 k-mesh): 14 to 23 s each on 4 vCPUs (AMD EPYC), summing to 97 s.", "Together these used 17 vCPU-minutes."]}}